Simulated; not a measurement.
{"formula": "CaAg3Al2", "space_group": "P6/mmm", "property": "optical response and colour of a metal", "method": {"name": "r²SCAN", "program": "dft", "known_error": "In our tests on 21 metals, its reflectance near 633 nm missed the measured one by 4 percentage points in the median, but by 19 to 28 in copper, TiN and AuAl₂, and in an earlier test by 38 in VN."}, "notes": ["The spectrum is that of independent particles, without local fields or spin–orbit coupling. The free electrons' damping isn't calculated, but taken as 0.1 eV. The transitions between bands are smeared by 0.1 eV, and their lifetimes, which would smooth peaks and dips, are left out.", "A reflectance is a flat surface's at normal incidence, and the colour is that of its mirror reflection in daylight. They and ε are means over polarisations. The film is free-standing and has that mean ε, and the sunlight is AM1.5G. The sphere is far smaller than the wavelength, and a value for a range is a mean over photon energy. The dip is the lowest clear local minimum from 390 to 750 nm, and its place is only rough.", "r²SCAN puts the filled d bands of Ag too high, so any transitions from them begin too low, in a true metal by some tenths of an eV.", "The lowest plasmon is taken as the first energy at which ε₁ rises through zero with an ε₂ under 2, or under 5 if that zero is sharp. The strongest peak of energy loss can lie far higher. Over 8 eV ε₁ often grazes zero, so the plasmon can be many eV wide, and another zero could have counted. Its energy hasn't been tested against measurement."], "structure": {"cell": {"a": 5.66, "c": 4.259}, "sites": [["Ca", "1a", 0, 0, 0], ["Ag", "3g", 0.5, 0, 0.5], ["Al", "2c", "1/3", "2/3", 0]], "relaxed_in": "r²SCAN", "starting_structure": "a calculated one from the Open Quantum Materials Database"}, "values": {"unscreened_plasma_energy_of_free_electrons_eV": 5.64, "least_unscreened_plasma_energy_over_polarisations_eV": 4.98, "polarisation_of_plasmon_and_onset": "along c", "lowest_plasmon_eV": 9.2, "interband_onset_eV": null, "reflectance_percent": {"450 nm": 52, "550 nm": 58, "633 nm": 57, "650 nm": 58}, "permittivity_at_633_nm": {"ε1": -5.5, "ε2": 13}, "dip_in_reflectance": {"wavelength_nm": 410, "reflectance_percent": 46}, "interband_ε2": {"0.5 eV": 65, "0.75 eV": 48, "1 eV": 39, "1.25 eV": 16, "1.5 eV": 9.7, "2 eV": 13, "3 eV": 7.3, "5 eV": 5.5}, "plasmonic_quality_−ε1/ε2_at_633_nm": 0.43, "colour_CIELAB": {"L*": 81, "a*": -5, "b*": 5, "C*": 7}, "sunlight_absorbed_by_an_opaque_piece_percent": 31, "daylight_through_a_10_nm_film_percent": 31, "width_of_hyperbolic_range_eV": 0.0, "absorption_of_a_small_sphere_in_water_um2_per_um3": {"400 to 700 nm": 26, "700 to 1350 nm": 5.0}, "mean_interband_ε2_from_800_to_2500_nm": 34}, "ground_state": {"method": "r²SCAN", "program": "dft", "energy_above_hull_meV_per_atom": 35, "magnetic_order": "none"}, "notes_on_the_results": {"notes": ["The free electrons' plasma energy is 5.64 eV (5.0 across c and 6.8 along c). The plasmon is given for light polarised along c, where the crystal conducts best. With the transitions between bands, the lowest plasmon lies at 9.20 eV, where that polarisation's ε₁ rises through zero and ε₂, with the free electrons' part, is 1.3.", "Up to 8 eV, the mean ε₂ of the transitions between bands has local peaks of 13 at 2.2 eV and 8.5 at 3.1 eV. For light polarised along c, the ε₂ of the transitions between bands is already over 1 at 0.3 eV, the lowest energy that is looked at, so no onset is given. A clear window, in which it stays under 1 just above the plasmon, is looked for only where the plasmon lies under 5 eV.", "At 633 nm, depending on the polarisation, it reflects 56% across c and 59% along c, a contrast of 3 points.", "Between 0.5 and 5 eV, a small sphere of it in water absorbs with its most prominent peak at 3.64 eV, where its cross-section for each volume is 67 μm² per μm³ and ε is −2.9 + 3.6i for the polarisation that absorbs most. By 5 eV that cross-section has risen further, to 88. The sphere's plasmon needs ε₁ near −3.5 and a small ε₂.", "From 2.86 eV to 3.08 eV, ε₁ is negative for one polarisation and positive for another. But to count as hyperbolic it has to be larger in size than ε₂ in both, and no such range is 0.05 eV wide. Within that stretch it comes nearest at 2.96 eV, where ε is 0.70 + 8.0i across c and −6.4 + 4.9i along c.", "The remaining notes are on the crystal's structure and ground state.", "The crystal lies 35 meV per atom above another structure of this formula, one built by analogy with a form of LaAg₃Al₂, in space group Cmmm."]}, "run_times": {"this_property": ["r²SCAN single point with independent-particle optics (6 atoms, 640 k-points, 78 bands, k·p interpolation between the k-points): 38 s on 4 vCPUs (Intel Xeon)."]}}